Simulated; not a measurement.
{"formula": "TiPtSn", "space_group": "F-43m", "property": "second-order optical susceptibility", "method": {"name": "r²SCAN perturbation theory to third order, for the electrons at low frequency with the ions held", "program": "The DFT code, with our own scripts for the figures over directions", "known_error": "In our tests on CdTe, ZnGeP₂, GaAs and ZnO, whose gaps in r²SCAN are under 1.5 eV, the largest entries were 1.2, 1.2, 1.35 and 3.2 times those measured with infrared light (ZnO's by Zu et al., arXiv:2304.14532), and a smaller entry was far rougher."}, "notes": ["The response has local fields but no excitons, and keeps r²SCAN's own gap, which is about 1.0 eV on its k-mesh, though a mesh can miss the band edges.", "d is half of χ⁽²⁾, in Voigt's notation with x, y and z along a, b and c. Symmetry, and Kleinman's at low frequency, gives the entries that aren't listed, and all change sign in the inverted crystal.", "A powder's d is Kurtz and Perry's root mean square over orientations, which ignores phase matching. The largest d is a size, without its sign.", "A direction in square brackets is a lattice vector's.", "The values leave out spin–orbit coupling.", "The remaining notes are on the crystal's structure and ground state.", "In an intermetallic compound, boride, carbide or silicide of a transition metal, the gap in r²SCAN can be too wide as well as too narrow.", "With spin–orbit coupling a gap in r²SCAN is usually too narrow, so it needn't be nearer the real one than the gap without."], "structure": {"cell": {"a": 6.188}, "sites": [["Ti", "4a", 0, 0, 0], ["Pt", "4c", 0.25, 0.25, 0.25], ["Sn", "4b", 0.5, 0.5, 0.5]], "relaxed_in": "r²SCAN", "starting_structure": "a measured one from the Crystallography Open Database"}, "values": {"powder_d_pm_per_V": 39.3, "largest_d_with_pump_and_harmonic_polarised_alike_pm_per_V": 53.8, "light_polarised_for_that_d": "along [111]", "d_pm_per_V": {"d14": 46.6}, "refractive_index": 4.268, "miller_ratio_pm_per_V": 0.008}, "ground_state": {"method": "r²SCAN", "program": "dft", "energy_above_hull_meV_per_atom": 0, "magnetic_order": "none"}, "notes_on_the_results": {"notes": ["Miller's ratio is the powder's d over the cube of the mean linear susceptibility. The run bounds its own numerical error at 0.05 pm/V in an entry of d."]}, "run_times": {"this_property": ["r²SCAN DFPT Raman tensors and χ⁽²⁾ with their ground state (3 atoms, 6×6×6 k-mesh, 8×8×8 k-mesh for the density and further k-points of its own for the field's response): 12 s on 16 vCPUs (AMD EPYC)."]}}